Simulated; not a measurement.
{"formula": "FeV3S6", "space_group": "R-3", "property": "magnetic ground state among collinear orders", "method": {"name": "r²SCAN", "program": "dft", "known_error": "On metals of V to Ni other than oxides and halides in our tests, it told rightly whether a magnet has a net moment or is an antiferromagnet in 82 of 96, made strong magnets' net moments 14% too large on average, and gave moments to 13 of 22 that have no magnetic order. Its competing phases and elements may have used any of our builds. Put on one zero, their energies agreed within 0.13 meV per atom in nine of ten, but about one magnetic run in fifty ended in another state."}, "notes": ["The moments are spins alone, and a site's is that within a sphere whose radius is about 0.4 of its atom's shortest bond.", "A label such as V1 counts that element's sites, in the structure's order.", "The polarisation is averaged over about 0.1 eV.", "Without a U, r²SCAN can turn an insulating sulfide or selenide with moments into a metal, as r²SCAN did GaV₄S₈ in our tests, though most such metals had no gap in HSE06 either.", "r²SCAN can give a metal moments that are too large, or that the real one lacks, and can choose the wrong order."], "caution": "Some of these results are doubtful; see the notes after them.", "values": {"magnetic_order": "ferrimagnetic", "kind_of_order_is_decided_in_this_method": true, "net_moment_μB_per_formula_unit": 1.0, "magnetisation_T": 0.068, "site_moments_μB": {"Fe": -3.5, "V1": 1.51, "V2": 1.54, "S": -0.12}, "spin_polarisation_at_fermi_level_percent": 100, "whole_band_gap_of_the_insulating_spin_eV": 1.1, "list_of_orders": [{"order": "the ground state's order (spins opposed in all of the Fe–V2 pairs at 2.97 Å, none of the V1–V2 pairs at 3.43 Å, all of the Fe–V2 pairs at 4.35 Å and all of the Fe–V1 pairs at 4.44 Å)", "energy_meV_per_magnetic_atom": -112}, {"order": "spins opposed in all of the Fe–V2 pairs at 2.97 Å, 1/3 of the V1–V2 pairs at 3.43 Å, 1/3 of the Fe–V2 pairs at 4.35 Å and 2/3 of the Fe–V1 pairs at 4.44 Å", "energy_meV_per_magnetic_atom": -62}, {"order": "spins opposed in all of the Fe–V2 pairs at 2.97 Å, all of the V1–V2 pairs at 3.43 Å, all of the Fe–V2 pairs at 4.35 Å and none of the Fe–V1 pairs at 4.44 Å", "energy_meV_per_magnetic_atom": -52}, {"order": "parallel spins", "energy_meV_per_magnetic_atom": 0}]}, "structure": {"cell": {"a": 5.937, "c": 16.952}, "sites": [["Fe", "3a", 0, 0, 0], ["V", "3b", 0, 0, 0.5], ["V", "6c", 0, 0, 0.1754], ["S", "18f", -0.0016, 0.3385, 0.2483]], "relaxed_in": "r²SCAN", "starting_structure": "a calculated one from the Alexandria database"}, "ground_state": {"method": "r²SCAN", "program": "dft", "energy_above_hull_meV_per_atom": 49}, "notes_on_the_results": {"notes": ["By their coarse meshes of k-points, the list's energies can be several meV off.", "Spins are opposed in all of the Fe–V2 pairs at 2.97 Å and in none of the V1–V2 pairs at 3.43 Å.", "This is the lowest state found from 28 collinear starts. The list's distances and energies, per Fe or V atom, are from rougher runs with fewer k-points, on one structure close to the final one. With the two compared states relaxed and with the full k-points, this state lies 99 meV per Fe or V atom below parallel spins. The list leaves out further states, from −48 up.", "The Fe and V ions lie on a symmetry axis and, by a rough count from the net moment, may have their d level partly filled. Uniform strains that split it led to no clearly lower state, but no run started from a Jahn–Teller distortion that alternates from ion to ion. So r²SCAN could have missed a gap that needs such a distortion, or an order of the orbitals or charges.", "It is a half-metal, with its gap in the minority spin."]}}